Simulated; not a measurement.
{"formula": "Y2NiRh3Ge4", "space_group": "P-4m2", "property": "relaxed structure and formation energy", "method": {"name": "r²SCAN", "program": "dft", "known_error": "On magnetic metals in our tests, it missed measured formation enthalpies by 0.08 eV per atom and volumes by 2% on average. Its competing phases and elements may have used any of our builds. Put on one zero, their energies agreed within 0.13 meV per atom in nine of ten, but about one magnetic run in fifty ended in another state."}, "notes": ["A learned potential took the relaxation's first steps, and DFT finished it. No distortion of lower symmetry was looked for, except any that an order of spins or orbitals brings, so the crystal may be unstable against one.", "The hull is built from a list of measured and predicted phases of these elements, in the same method. Most of those were relaxed by a learned potential and then loosely by DFT, which in a few left the potential's cell as it was.", "In our tests the cohesive energies of 22 transition metals missed by 0.4 eV per atom on average, and a compound carries its elements' errors in proportion.", "The states at the Fermi level are averaged over about 0.1 eV.", "A label such as Rh1 counts that element's sites, in the structure's order.", "The formation energy is relative to hcp Y (ferromagnetic in r²SCAN, unlike the real metal; the moments lower that metal by about 40 meV per Y atom), ferromagnetic fcc Ni, fcc Rh and diamond Ge.", "Our list of phases has no other structure of this formula, so none was compared."], "caution": "Some of these results are doubtful; see the notes after them.", "structure": {"cell": {"a": 4.137, "c": 10.07}, "sites": [["Y", "2g", 0, 0.5, 0.2517], ["Ni", "1a", 0, 0, 0], ["Rh", "1b", 0.5, 0.5, 0], ["Rh", "2g", 0, 0.5, 0.6314], ["Ge", "1c", 0.5, 0.5, 0.5], ["Ge", "1d", 0, 0, 0.5], ["Ge", "2g", 0, 0.5, 0.871]], "relaxed_in": "r²SCAN", "before_relaxation": {"source": "a calculated one from the Alexandria database", "space_group": "P-4m2", "cell": {"a": 4.162, "c": 10.208}, "sites": [["Y", "2g", 0, 0.5, 0.2519], ["Ni", "1a", 0, 0, 0], ["Rh", "1b", 0.5, 0.5, 0], ["Rh", "2g", 0, 0.5, 0.6322], ["Ge", "1c", 0.5, 0.5, 0.5], ["Ge", "1d", 0, 0, 0.5], ["Ge", "2g", 0, 0.5, 0.8706]]}}, "values": {"formation_energy_eV_per_atom": -0.816, "energy_above_hull_meV_per_atom": 80, "cohesive_energy_eV_per_atom": 5.29, "band_gap_eV": 0.0, "states_at_fermi_level_per_eV_per_atom": 0.55, "unenhanced_sommerfeld_coefficient_mJ_per_K2_per_mol_of_atoms": 1.29, "density_g_per_cm3": 8.05, "volume_Å3_per_atom": 17.24, "magnetic_order": "ferromagnetic", "kind_of_order_is_decided_in_this_method": false, "net_moment_μB_per_formula_unit": 0.49, "dimensions_of_bonding": 3, "is_polar": false, "nearest_neighbours_Å": {"Rh–Ge": 2.41, "Ni–Ge": 2.44, "Y–Rh": 3.15}, "neighbours": {"Y": "6 Rh (4 at 3.15 and 2 at 3.27 Å), 8 Ge (4 at 3.18 and 4 at 3.24 Å) and 2 Ni at 3.27 Å [1 more Ge at 3.83 Å]", "Ni": "4 Ge at 2.44 Å, 4 Rh at 2.93 Å and 4 Y at 3.27 Å", "Rh1": "4 Ge at 2.44 Å, 4 Ni at 2.93 Å and 4 Y at 3.27 Å", "Rh2": "5 Ge (1 at 2.41 and 4 at 2.46 Å) and 4 Y at 3.15 Å", "Ge1 and Ge2": "4 Rh at 2.46 Å, 4 Ge at 2.93 Å and 4 Y at 3.24 Å [distorted cuboctahedron]", "Ge3": "3 Rh (1 at 2.41 and 2 at 2.44 Å), 2 Ni at 2.44 Å and 4 Y at 3.18 Å"}, "shortest_distances_of_other_pairs_Å": {"Rh–Rh": 3.94}, "lowest_mixture_of_other_formulas": [{"formula": "YRh2Ge2", "space_group": "I4/mmm", "share_of_atoms": 0.75, "formation_energy_eV_per_atom": -0.955, "structure_is_from": "the Materials Project"}, {"formula": "YNi2Ge2", "space_group": "I4/mmm", "share_of_atoms": 0.25, "formation_energy_eV_per_atom": -0.717, "structure_is_from": "the Materials Project"}], "energy_above_that_mixture_meV_per_atom": 80}, "notes_on_the_results": {"notes": ["Another state ties with parallel spins, which are shown by convention.", "The magnetic order is undecided, since the lowest states are too close to rank with confidence. DFT often gives a metal weak moments that the real one lacks, so this one's may not be real."]}, "run_times": {"relaxation_and_ground_state": ["The learned potential PET-OMat, first guess at the structure, which DFT may not use (10 atoms): 7 s on 4 vCPUs (Intel Xeon).", "r²SCAN single point, 8 runs: from 15 s (10 atoms, 196 k-points, light settings) to 99 s (20 atoms, 98 k-points, spin-polarised, light settings) on 4 vCPUs (Intel Xeon), summing to 6.4 min.", "r²SCAN single point, 4 runs (spin-polarised): from 9 s (20 atoms, 108 k-points, light settings) to 2.6 min (40 atoms, 54 k-points, light settings) on 16 vCPUs, summing to 4.0 min.", "r²SCAN relaxation (10 atoms, 256 k-points, spin-polarised, 5 steps): 41 s on 16 vCPUs (Intel Xeon).", "r²SCAN single point, 2 runs (20 atoms, spin-polarised, light settings): 29 s (108 k-points) and 36 s (128 k-points) on 16 vCPUs (AMD EPYC).", "r²SCAN single point with band energies (10 atoms, 576 k-points, bands at 144 k-points, spin-polarised): 63 s on 16 vCPUs (Intel Xeon).", "Together these used 2.2 vCPU-hours."]}}